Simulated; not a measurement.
{"formula": "SrRhF6", "space_group": "R-3", "property": "band gap and magnetic moments under pressure", "method": {"name": "r²SCAN, from cells of slightly less and more volume with the shape and atoms relaxed, at 0 K", "program": "dft", "known_error": "In our tests of r²SCAN on nine mostly stiff crystals without moments, the gap's dE/d ln V was on average 1.0 eV from the measured one and its dE/dP 7 meV per GPa, though a soft crystal's error per GPa can be many times that, and those tests say nothing of a magnet's slopes."}, "notes": ["The remaining notes are on the crystal's structure and ground state.", "r²SCAN can choose the wrong magnetic order, or give one to a crystal that really has none."], "caution": "Some of these results are doubtful; see the notes after them.", "structure": {"cell": {"a": 7.134, "c": 6.938}, "sites": [["Sr", "3a", 0, 0, 0], ["Rh", "3b", 0, 0, 0.5], ["F", "18f", 0.0708, 0.2361, 0.6723]], "relaxed_in": "r²SCAN", "starting_structure": "a guess, made by putting other elements into another crystal's structure, and relaxing or resizing it with learned potentials"}, "values": {"gap_slope_with_pressure_meV_per_GPa": -9.1, "gap_slope_with_log_volume_eV": 0.47, "least_direct_gap_slope_with_log_volume_eV": -0.44, "log_moment_slope_with_log_volume": 0.04, "hydrostatic_bulk_modulus_GPa": 51.3}, "ground_state": {"method": "r²SCAN", "program": "dft", "energy_above_hull_meV_per_atom": 0, "band_gap_eV": 0.49, "magnetic_order": "ferromagnetic", "kind_of_order_is_decided_in_this_method": false}, "notes_on_the_results": {"notes": ["With 2% less and more volume (steps of 0.02 in ln V), and the shape and atoms relaxed, in the same magnetic order, the pressure changes by +1.10 and −0.96 GPa, which is a bulk modulus of 51.3 GPa. Each 1% of volume changes a by 0.38% and c by 0.24%.", "The r²SCAN gap changes by −9 meV when squeezed and by +9 meV when stretched, so dE/d ln V is 0.47 eV and dE/dP is −9.1 meV per GPa.", "The least direct gap changes by +7 meV when squeezed and by −11 meV when stretched, so its dE/d ln V is −0.44 eV and its dE/dP is 8.5 meV per GPa.", "The integral of the spin density's size, which is 0.14 μB per atom, changes by −0.09% when squeezed and by +0.07% when stretched, so d ln m/d ln V is 0.04. The net moment doesn't change.", "A slope of under 1 eV in the volume is within the method's error, so even its sign is unsure.", "The remaining notes are on the crystal's structure and ground state.", "The magnetic order is undecided, since the lowest states are too close to rank with confidence.", "A distortion to a lower symmetry strains the crystal by up to 2.6% and shifts atoms by up to 0.02 Å, which is averaged out in the structure that is given.", "Without a U, the gap in r²SCAN of a compound with moments on an open d shell can be several times too narrow.", "The ground state leaves out spin–orbit coupling, which is strong on Rh, and can change or remove the moments, and with them the order and any gap."]}, "run_times": {"this_property": ["r²SCAN relaxation in a fixed cell, 11 runs (8 atoms, 420 k-points, spin-polarised): from 18 s (1 step) to 62 s (5 steps) on 16 vCPUs (Intel Xeon), summing to 6.7 min.", "r²SCAN single point with band energies, 3 runs (8 atoms, 420 k-points, spin-polarised): from 13 s (bands at 155 k-points) to 22 s (bands at 154 k-points) on 16 vCPUs (Intel Xeon), summing to 50 s.", "Together these used 2.0 vCPU-hours."]}}